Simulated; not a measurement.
{"formula": "Sr6MnIn(BO3)6", "space_group": "P-1", "property": "band gap", "method": {"name": "HSE06, without phonons or spin–orbit coupling", "program": "dft", "known_error": "In our tests on 44 magnetic insulators of 3d metals, HSE06 missed the measured gap, mostly an edge of absorption, by 0.7 eV on average, and was usually too wide."}, "notes": ["Excitations within a partly filled d shell can absorb light far below this gap.", "HSE06 with spin–orbit coupling isn't set up here for magnets.", "Spin–orbit coupling, which is left out, may change this gap.", "Coordinates of k are in the reciprocal axes of the conventional cell.", "The remaining notes are on the crystal's structure and ground state.", "r²SCAN+U can choose the wrong magnetic order, or give one to a crystal that really has none.", "With a U, an order of the d orbitals can distort a crystal far more than it really does."], "caution": "The crystal's structure or ground state is in some doubt; see the notes after the results.", "structure": {"cell": {"a": 7.573, "b": 7.585, "c": 7.714, "alpha": 104.63, "beta": 105.54, "gamma": 105.32}, "sites": [["Sr", "2i", 0.153, 0.6695, 0.7624], ["Sr", "2i", 0.2328, 0.8482, 0.337], ["Sr", "2i", 0.3344, 0.2384, 0.8448], ["Mn", "1a", 0, 0, 0], ["In", "1h", 0.5, 0.5, 0.5], ["B", "2i", 0.1266, 0.2057, 0.4603], ["B", "2i", 0.2075, 0.4508, 0.1286], ["B", "2i", 0.449, 0.1309, 0.2064], ["O", "2i", 0.0034, 0.9372, 0.7089], ["O", "2i", 0.0625, 0.3142, 0.5825], ["O", "2i", 0.0713, 0.2679, 0.0044], ["O", "2i", 0.2275, 0.5081, 0.3205], ["O", "2i", 0.268, 0.0029, 0.0684], ["O", "2i", 0.2998, 0.5743, 0.0537], ["O", "2i", 0.3255, 0.2291, 0.5123], ["O", "2i", 0.4282, 0.9436, 0.6982], ["O", "2i", 0.4933, 0.6734, 0.7718]], "relaxed_in": "r²SCAN+U (U = 1.7 eV on Mn)", "starting_structure": "a calculated one from the Materials Cloud three-dimensional crystals database, as copied in the data set Massive Atomic Diversity"}, "values": {"band_gap_eV": 3.02, "gap_type": "direct", "valence_top_at": "zone-boundary point k = (0, 0, 0.5)", "conduction_bottom_at": "zone-boundary point k = (0, 0, 0.5)", "least_direct_gap_eV": 3.02, "band_gap_with_spin_orbit_eV": null, "sizes_of_the_largest_moments_within_atomic_spheres_μB": {"Mn": 3.37}}, "ground_state": {"method": "r²SCAN+U", "program": "dft", "energy_above_hull_meV_per_atom": 0, "band_gap_eV": 1.46, "magnetic_order": "ferromagnetic", "kind_of_order_is_decided_in_this_method": false}, "notes_on_the_results": {"notes": ["Both edges belong to the majority spin.", "The remaining notes are on the crystal's structure and ground state.", "The crystal's relaxation began in space group R-3 with 32 atoms in the primitive cell, and didn't keep that symmetry.", "The magnetic order is undecided, since the lowest states are too close to rank with confidence. The spins lie 7.6 Å or more apart and hardly couple, so they would be paramagnetic at all but the lowest temperatures.", "The gap depends on the order: in r²SCAN+U and on the same k-points, another state, with opposed spins and no net moment, has a gap that is 0.07 eV wider."]}, "run_times": {"this_property": ["HSE06 single point with band energies (32 atoms, 3×3×3 k-mesh, bands at 1 k-point, spin-polarised): 71 s on 16 vCPUs (AMD EPYC)."]}}